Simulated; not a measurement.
{"formula": "Ba2LaAg2TaO8", "space_group": "P4/mmm", "property": "relaxed structure and formation energy", "method": {"name": "r²SCAN", "program": "dft", "known_error": "On oxides and halides in our tests, it missed measured formation enthalpies by 0.07 eV per atom and volumes by 1% on average. Its competing phases and elements may have used any of our builds. Put on one zero, their energies agreed within 0.13 meV per atom in nine of ten, but about one magnetic run in fifty ended in another state."}, "notes": ["A learned potential took the relaxation's first steps, and DFT finished it. No distortion of lower symmetry was looked for, except any that an order of spins or orbitals brings, so the crystal may be unstable against one.", "The values with spin–orbit coupling rest on a further run, with no atom moved. All the others leave it out.", "The hull is built from a list of measured and predicted phases of these elements, in the same method. Most of those were relaxed by a learned potential and then loosely by DFT, which in a few left the potential's cell as it was.", "In our tests the cohesive energies of 22 transition metals missed by 0.4 eV per atom on average, and a compound carries its elements' errors in proportion.", "The states at the Fermi level are averaged over about 0.1 eV.", "A label such as O1 counts that element's sites, in the structure's order.", "Our list of phases has no other structure of this formula, so none was compared."], "caution": "Some of these results are doubtful; see the notes after them.", "structure": {"cell": {"a": 4.122, "c": 12.162}, "sites": [["Ag", "2g", 0, 0, 0.1348], ["Ba", "2h", 0.5, 0.5, 0.31], ["La", "1c", 0.5, 0.5, 0], ["Ta", "1b", 0, 0, 0.5], ["O", "2e", 0, 0.5, 0.5], ["O", "2g", 0, 0, 0.3413], ["O", "4i", 0, 0.5, 0.1265]], "relaxed_in": "r²SCAN", "before_relaxation": {"source": "a calculated one from the Open Quantum Materials Database", "space_group": "P4/mmm", "cell": {"a": 4.134, "c": 12.066}, "sites": [["Ag", "2g", 0, 0, 0.1341], ["Ba", "2h", 0.5, 0.5, 0.3094], ["La", "1c", 0.5, 0.5, 0], ["Ta", "1b", 0, 0, 0.5], ["O", "2e", 0, 0.5, 0.5], ["O", "2g", 0, 0, 0.3393], ["O", "4i", 0, 0.5, 0.1264]]}}, "values": {"formation_energy_eV_per_atom": -2.449, "energy_above_hull_meV_per_atom": 32, "cohesive_energy_eV_per_atom": 5.62, "band_gap_eV": 0.0, "states_at_fermi_level_per_eV_per_atom": 0.11, "unenhanced_sommerfeld_coefficient_mJ_per_K2_per_mol_of_atoms": 0.25, "density_g_per_cm3": 7.54, "volume_Å3_per_atom": 14.76, "magnetic_order": "none", "formation_energy_with_spin_orbit_eV_per_atom": -2.45, "band_gap_with_spin_orbit_eV": 0.0, "states_at_fermi_level_with_spin_orbit_per_eV_per_atom": 0.11, "dimensions_of_bonding": 3, "is_polar": false, "nearest_neighbours_Å": {"Ta–O": 1.93, "Ag–O": 2.06, "La–O": 2.57, "Ba–O": 2.94}, "neighbours": {"Ag": "5 O (4 at 2.06 and 1 at 2.51 Å) [AgO₅ square pyramid]", "Ba": "12 O (4 at 2.94, 4 at 3.04 and 4 at 3.10 Å) [BaO₁₂ cuboctahedron]", "La": "8 O at 2.57 Å [LaO₈ cube]", "Ta": "6 O (2 at 1.93 and 4 at 2.06 Å) [TaO₆ octahedron]", "O1": "2 Ta at 2.06 Å (180° apart) and 4 Ba at 3.10 Å", "O2": "1 Ta at 1.93 Å, 1 Ag at 2.51 Å (Ta–O–Ag 180°) and 4 Ba at 2.94 Å", "O3": "2 Ag at 2.06 Å (174° apart), 2 La at 2.57 Å and 2 Ba at 3.04 Å"}, "shortest_distances_of_other_pairs_Å": {"Ag–Ag": 3.28, "Ag–La": 3.34, "Ag–Ba": 3.61, "Ba–Ta": 3.72, "Ba–La": 3.77}, "lowest_mixture_of_other_formulas": [{"formula": "Ba5Ta4O15", "space_group": "P-3m1", "share_of_atoms": 0.274, "formation_energy_eV_per_atom": -3.315, "structure_is_from": "the Materials Project"}, {"formula": "Ba2LaTaO6", "space_group": "C2/m", "share_of_atoms": 0.257, "formation_energy_eV_per_atom": -3.376, "structure_is_from": "the Materials Project"}, {"formula": "BaAg2O4", "space_group": "I4_1/a", "share_of_atoms": 0.24, "formation_energy_eV_per_atom": -1.074, "structure_is_by_analogy": true}, {"formula": "La2AgO4", "space_group": "I4/mmm", "share_of_atoms": 0.16, "formation_energy_eV_per_atom": -2.733, "structure_is_by_analogy": true}, {"formula": "Ag3O", "space_group": "P-31m", "share_of_atoms": 0.069, "formation_energy_eV_per_atom": -0.128, "structure_is_from": "the Materials Project"}], "energy_above_that_mixture_meV_per_atom": 32}, "notes_on_the_results": {"notes": ["Through its 5 O, Ag shares faces with 4 Ba, edges with 4 La, and corners with 4 Ag (Ag–O–Ag 174°) and 1 Ta. Through its 12 O, Ba shares faces with 4 Ag, 5 Ba, 1 La and 4 Ta, and corners with 8 Ba and 4 La. Through its 8 O, La shares faces with 2 Ba, edges with 8 Ag and 4 La, and corners with 8 Ba. Through its 6 O, Ta shares faces with 8 Ba, and corners with 2 Ag and 4 Ta (Ta–O–Ta 180°).", "The formation energy is relative to fcc Ag, bcc Ba, double hcp La, bcc Ta and O₂ molecules.", "No lower state came from starting with parallel or opposed spins.", "By the formula's charges, there are holes on its Ag or its anions, which r²SCAN may spread too far. So the real crystal may have moments or a gap, as most other salts with such holes do in our calculations."]}, "run_times": {"relaxation_and_ground_state": ["The learned potential PET-MAD, first guess at the structure, which DFT may not use (14 atoms): 17 s on 4 vCPUs (AMD EPYC).", "r²SCAN single point, 10 runs (14 atoms): from 7 s (100 k-points, light settings) to 18 s (100 k-points, spin-polarised, light settings) on 4 vCPUs (AMD EPYC), summing to 2.3 min.", "r²SCAN single point, 3 runs (28 atoms, spin-polarised, light settings): from 10 s (75 k-points) to 16 s (64 k-points) on 16 vCPUs (AMD EPYC), summing to 38 s.", "r²SCAN relaxation (14 atoms, 243 k-points, 7 steps): 16 s on 16 vCPUs (AMD EPYC).", "r²SCAN single point with band energies (14 atoms, 256 k-points, bands at 121 k-points): 14 s on 16 vCPUs (AMD EPYC).", "r²SCAN single point with density of states (14 atoms, 147 k-points, 1,176-point k-mesh for the density of states): 12 s on 16 vCPUs (AMD EPYC).", "r²SCAN+SOC single point with density of states (14 atoms, 147 k-points, 1,176-point k-mesh for the density of states): 30 s on 16 vCPUs (AMD EPYC).", "Together these used 40 vCPU-minutes."]}}